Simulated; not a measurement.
{"formula": "In2Sn3F8", "space_group": "C2/c", "property": "band gap", "method": {"name": "HSE06, without phonons or spin–orbit coupling, but for the values that name the coupling", "program": "dft", "known_error": "In our tests on 31 oxides and halides of Zn, Cd, Ga, In, Ge, Sn or Sb, HSE06's gap was nearly always narrower than the measured one, by 0.55 eV on average."}, "notes": ["HSE06's band edges were sought on its k-mesh, at points where the ground state's bands lie at or near their edges, and where its own levels pointed to a narrower gap. So a place that symmetry doesn't fix is usually taken from those bands, and is only rough.", "The change that spin–orbit coupling makes to the gap is from HSE06 made self-consistent with it.", "Coordinates of k are in the reciprocal axes of the conventional cell."], "caution": "The crystal's structure or ground state is in some doubt; see the notes after the results.", "structure": {"cell": {"a": 12.063, "b": 7.823, "c": 12.432, "beta": 103.98}, "sites": [["In", "8f", 0.2716, 0.1696, 0.3565], ["Sn", "4e", 0, 0.9228, 0.25], ["Sn", "8f", 0.1179, 0.2128, 0.0393], ["F", "8f", 0.0862, 0.0983, 0.3657], ["F", "8f", 0.1359, 0.0365, 0.1777], ["F", "8f", 0.2014, 0.3572, 0.1729], ["F", "8f", 0.227, 0.4027, 0.9614]], "relaxed_in": "r²SCAN+rVV10", "starting_structure": "a calculated one from the Alexandria database"}, "values": {"band_gap_eV": 3.43, "gap_type": "indirect", "valence_top_at": "near k = (0.3, 0.05, −0.15)", "conduction_bottom_at": "near k = (0.77, 0, 0.24)", "least_direct_gap_eV": 3.54, "least_direct_gap_at": "near k = (0.75, 0, 0.09)", "band_gap_with_spin_orbit_eV": 3.41, "least_direct_gap_with_spin_orbit_eV": 3.53}, "ground_state": {"method": "r²SCAN+rVV10", "program": "dft", "energy_above_hull_meV_per_atom": 110, "band_gap_eV": 2.87, "band_gap_with_spin_orbit_eV": 2.86, "magnetic_order": "none"}, "notes_on_the_results": {"notes": ["The remaining notes are on the crystal's structure and ground state.", "The crystal's relaxation moved far from the starting structure.", "The crystal's strongest bonds, judged by their lengths, formed chains before its relaxation, and now form a three-dimensional network.", "Started from a learned potential's guess instead, DFT relaxes the crystal into another form, with space group C2/c and 19.93 Å³ per atom, which is 18 meV per atom lower, and which the energy above the hull doesn't count."]}, "run_times": {"this_property": ["HSE06 single point with band energies (26 atoms, 18 k-points, bands at 7 k-points): 38 s on 32 vCPUs (AMD EPYC).", "HSE06 single point with band energies (26 atoms, 9 k-points, bands at 3 k-points): 31 s on 16 vCPUs (AMD EPYC).", "HSE06+SOC single point with band energies (26 atoms, 9 k-points, bands at 3 k-points): 1.8 min on 32 vCPUs (AMD EPYC).", "Together these used 87 vCPU-minutes."]}}